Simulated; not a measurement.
{"formula": "Na2BiUO6", "space_group": "P2_1/c", "property": "band gap", "method": {"name": "HSE06, without phonons or spin–orbit coupling, but for the values that name the coupling", "program": "dft", "known_error": "In our tests HSE06 closed several narrow gaps, of up to 0.3 eV, and an optical one of 0.75 eV. A zero can also be false where the real crystal has a lower symmetry."}, "notes": ["The calculation keeps the crystal's symmetry, so it could miss a gap that needs orbitals or charges to order, or atoms to pair."], "caution": "The crystal's structure or ground state is in some doubt; see the notes after the results.", "structure": {"cell": {"a": 5.742, "b": 5.894, "c": 10.011, "beta": 124.68}, "sites": [["Na", "4e", 0.2376, 0.0423, 0.7475], ["Bi", "2a", 0, 0, 0], ["U", "2d", 0.5, 0, 0.5], ["O", "4e", 0.1519, 0.189, 0.4471], ["O", "4e", 0.2549, 0.7112, 0.4422], ["O", "4e", 0.3654, 0.0408, 0.2595]], "relaxed_in": "r²SCAN", "starting_structure": "a calculated one from the Alexandria database"}, "values": {"band_gap_eV": 0.0, "band_gap_with_spin_orbit_eV": 0.0}, "ground_state": {"method": "r²SCAN", "program": "dft", "energy_above_hull_meV_per_atom": 60, "band_gap_eV": 0.0, "band_gap_with_spin_orbit_eV": 0.0, "magnetic_order": "none"}, "notes_on_the_results": {"notes": ["When HSE06 is made self-consistent with spin–orbit coupling, there is still no gap.", "The remaining notes are on the crystal's structure and ground state.", "By the formula's charges, its Bi has a partly filled s shell, so in the real crystal those ions may split into two valences and open a gap. In our tests BaBiO₃, SrBiO₃ and BiO₂ were metals with one Bi site, but had gaps in lower forms with two."]}, "run_times": {"this_property": ["HSE06 single point with band energies (20 atoms, 60 k-points, bands at 10 k-points): 11 min on 16 vCPUs (Intel Xeon).", "HSE06 single point (20 atoms, 60 k-points): 2.1 min on 16 vCPUs (Intel Xeon).", "r²SCAN+SOC single point with band energies (20 atoms, 96 k-points, with a search for the band edges over many further k-points): 44 s on 16 vCPUs (Intel Xeon).", "HSE06+SOC single point with band energies (20 atoms, 60 k-points, bands at 2 k-points): 65 min on 16 vCPUs (Intel Xeon).", "Together these used 21 vCPU-hours."]}}